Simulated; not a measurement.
{"film": "amorphous In–Ga–Zn oxide (In:Ga:Zn = 2:1:1)", "defect": "one added H", "method": "Plane-wave PAW DFT in VASP 6.6.1, with the potentials In_d, Ga_d_GW, Zn, O and H, at 450 eV, in a periodic amorphous cell of about 72 metal atoms, made self-consistent at the one k-point (¼, ¼, ¼). Each run begins with a rough one in PBEsol, which in a charged cell gives a BRMIX warning, as it starts from neutral atoms. Every run is a single point at a structure that r²SCAN relaxed in our DFT code, in a cell that a learned potential had quenched. A defect's structure is a minimum from a search about one site. It needn't be the lowest there, nor its charge the stable one. The cell has one defect for about 100 O, and a uniform background cancels any charge. Its O are matched to the perfect film's by the least movement, which also names any vacant site, and a distance from the defect is from the nearest of that site and its H. r²SCAN and LAK are meta-GGAs, and HSE06 is a screened hybrid. A quadrupole coupling, as NMR sees it, is C_Q = eQV_zz/h, where V_zz is the largest principal value in size of the electric field gradient at the nucleus, with the atoms at rest and no spin. η is that tensor's asymmetry, from 0 to 1, and near 1 the sign of C_Q means little. Q is 2.85783 for ²H, −25.58 for ¹⁷O, 772 for ¹¹⁵In, 107 for ⁷¹Ga and 122 for ⁶⁷Zn, in mb (Pyykkö, Mol. Phys. 116, 1328, 2018), the last good to 8%. The cores are frozen, so their polarisation is left out. The atoms described are any H, any hydroxyl's O, the nearest metal to any H on metal and, where electrons are trapped, the nearby metal or pair of metals whose spheres gain most s electrons in r²SCAN. Beside an H, those must also match the metals that hold the electrons in our DFT code. If that leaves no O or no metal, the most changed one is added, which is that within 4 Å whose 1s level the defect moves most, up or down. In, Ga and Zn count as bonded to O within 2.65, 2.35 and 2.5 Å, and to H within 2.45, 2.2 and 2.25, and H to O within 1.3.", "film's_making": "The film is modelled by 8 cubic, periodic and stoichiometric cells of 171 atoms, with no surface and no hydrogen of their own. A learned potential cooled each from a melt, at 10 K/ps from 1,900 to 700 K, at no pressure. r²SCAN relaxed the cells to zero pressure, though a cube keeps a shear stress of about 1 GPa, and aged them: it put a vacancy (neutral, and +2) or a proton at each O, or a hydride beside each metal atom, relaxed, undid that and relaxed again, and kept any form that was over 0.04 eV lower with no O–O or metal–metal bond. A wider search can still find lower ones. A sputtered or ALD film isn't made so, and its structure may differ.", "known_errors": "Against PySCF's r²SCAN with all electrons in 11 small molecules, the gradients at In, Ga and Zn were on average 10 to 12% too small with the usual potentials, and 2 to 4% with semicore ones, which free the next s and p shells. With either they were about 4% too small at O, and 3% too large at H. In four cells of amorphous InGaZnO₄, semicore potentials raised In's by 10%, Ga's by 9% and Zn's by 4%. No value here is corrected for that. In five defects' cells with the usual potentials, a cutoff of 600 eV or four k-points moved an element's in r²SCAN by under 1% on average. No larger cell was tried, and no second code has repeated a film.", "lab_check": "Against seven measured couplings of Zn, Ga and O in crystalline oxides and hydroxides, r²SCAN's median miss was 20%, which misses our bar of 15%, LAK's 20% and HSE06's 18%. r²SCAN's were 20 to 26% too small at three Ga, 43% at the one Zn, and up to 17% too large at three O. With semicore potentials, which we tried afterwards, its median miss was 18%. We found none at In or H, or in a film.", "series": "Quadrupole couplings: added H atoms in amorphous In–Ga–Zn oxide (In:Ga:Zn = 2:1:1)", "cell": {"name": "cell 4, site 159", "atoms_with_no_defect": "In36 Ga18 Zn18 O99", "side_Å": 13.0, "film's_density_g/cm³": 6.1}, "charge": "−1", "hydrogen_is": "H on metal", "atoms_within_4_Å_of_the_defect_or_described_below,_by_their_numbers_in_this_cell,_xyz_in_Å": "H 171: 0.00 0.00 0.00; Zn 65: -0.10 0.02 -1.64; In 13: 0.68 -1.40 1.23; In 3: -1.61 0.96 1.56; O 141: -1.95 -1.17 1.12; O 159: 2.52 -0.65 0.17; O 162: -0.64 2.56 0.48; O 104: -0.04 0.00 2.72; O 76: -1.83 -0.88 -1.97; Zn 71: -1.76 -2.17 -0.55; O 89: 0.64 1.79 -2.20; O 84: 0.16 -2.92 -0.18; O 126: 1.14 -1.24 -2.59; O 140: 2.43 2.36 0.29; Ga 39: 1.02 3.47 0.90; O 113: -3.34 1.76 0.65; Zn 55: 2.53 2.39 -1.61; In 6: -1.11 3.43 -1.37; In 20: 3.62 0.96 1.27; In 4: 3.22 -1.04 -2.08", "about_this_form": ["This form came from a search for H on metal, which usually isn't the lowest at this charge: in r²SCAN a hydroxyl beside a metal–metal bond is often lower.", "The film doesn't go back once this defect is undone, so its changes include a lasting rearrangement."], "nuclei": [{"nucleus": "²H of atom 171", "is": "an H on metal", "neighbours_(and_how_many_O_each_metal_has)": "Zn at 1.64 Å (3 O), In at 1.98 Å (6 O), In at 2.44 Å (6 O); nearest O at 2.54 and 2.61 Å", "C_Q_MHz": {"r²SCAN": 0.062, "LAK": 0.063, "HSE06": 0.064}, "η": {"r²SCAN": 0.4, "LAK": 0.4, "HSE06": 0.41}}, {"nucleus": "¹⁷O of atom 76", "is": "the most changed O within 4 Å", "neighbours_(and_how_many_O_each_metal_has)": "Ga at 1.83 Å (4 O), Zn at 1.92 Å (4 O), Zn at 1.98 Å (3 O)", "from_the_defect_Å": 2.83, "in_the_perfect_film": "Ga at 1.88 Å (4 O), Zn at 1.94 Å (4 O), Zn at 2.14 Å (4 O), Zn at 2.20 Å (4 O)", "moved_from_there_Å": 0.64, "in_the_perfect_film_in_r²SCAN": {"C_Q_MHz": 3.45, "η": 0.87}, "C_Q_MHz": {"r²SCAN": 5.56, "LAK": 5.18, "HSE06": 5.76}, "η": {"r²SCAN": 0.73, "LAK": 0.74, "HSE06": 0.74}}, {"nucleus": "⁶⁷Zn of atom 65", "is": "the nearest metal to an H on metal", "neighbours": "O at 1.98, 2.00 and 2.01 Å; H at 1.64 Å; nearest metal Zn at 2.96 Å", "from_the_defect_Å": 1.64, "in_the_perfect_film": "O at 1.89, 1.96, 2.03 and 2.20 Å; nearest metal Zn at 2.76 Å", "moved_from_there_Å": 0.14, "in_the_perfect_film_in_r²SCAN": {"C_Q_MHz": 27.9, "η": 0.83}, "C_Q_MHz": {"r²SCAN": 12.7, "LAK": 13.0, "HSE06": 13.1}, "η": {"r²SCAN": 0.28, "LAK": 0.26, "HSE06": 0.29}}], "other_atoms_within_4_Å": {"columns": "the atom (and its neighbours), its distance from the defect in Å, C_Q in MHz in the perfect film in r²SCAN, the same here in r²SCAN, LAK and HSE06, and η here in r²SCAN", "rows": ["In 13 (6 O and 1 H, was 6 O) 1.98 54 146 145 152 0.59", "In 3 (6 O and 1 H, was 6 O) 2.44 -156 211 211 221 0.70", "O 141 (In3Zn, was In2Zn) 2.54 2.93 3.36 3.05 3.60 0.65", "O 159 (In4) 2.61 -2.42 -2.09 -2.07 -2.15 0.86", "O 162 (In2Ga) 2.68 4.62 5.37 5.03 5.63 0.27", "O 104 (In4) 2.72 1.41 1.70 1.67 1.72 0.21", "Zn 71 (4 O) 2.85 -19.8 20.3 20.6 20.7 0.39", "O 89 (InGaZn2) 2.91 -3.04 -2.87 -2.77 -2.94 0.96", "O 84 (In2Zn2) 2.93 1.72 -1.57 -1.43 -1.79 0.63", "O 126 (In2Zn2) 3.09 3.04 -2.40 -2.26 -2.50 0.53", "O 140 (InGaZn) 3.40 5.97 6.19 5.78 6.43 0.34", "Ga 39 (5 O) 3.73 11.5 10.8 11.0 11.1 0.18", "O 113 (In2Zn2) 3.83 -2.64 -2.63 -2.39 -2.88 0.42", "Zn 55 (4 O) 3.83 -24.1 -23.5 -23.8 -24.5 0.89", "In 6 (6 O) 3.85 -188 -159 -158 -171 0.28", "In 20 (5 O) 3.95 -194 166 163 176 0.97", "In 4 (6 O) 3.97 -84 -81 -80 -86 0.38"]}, "run_times": ["r²SCAN ground state, with core levels and field gradients, in VASP, 2 runs (171 to 172 atoms): 593 to 772 s each on 16 vCPUs (AMD EPYC, Intel Xeon).", "LAK ground state, with core levels and field gradients, in VASP (172 atoms): 788 s on 16 vCPUs (AMD EPYC).", "HSE06 ground state, with core levels and field gradients, in VASP (172 atoms): 2,539 s on 16 vCPUs (AMD EPYC)."]}